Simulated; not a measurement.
{"title": "B(C₂H₅)₃(g) → B(C₂H₅)₂* + C₂H₅*, at two bonded surface atoms (bare Al and bare N) on AlN(11-20)", "sort": "dissociative adsorption", "process": "epitaxy on AlN from the vapour, or its doping, pretreatment or contamination", "equation": "B(C₂H₅)₃(g) → B(C₂H₅)₂* + C₂H₅*", "surface": "AlN(11-20): the unreconstructed a-plane. It is clean. The site is two bonded surface atoms (Al and N), which are bare. In the equation, * marks a group on the surface.", "molecules": ["triethylborane"], "series": [{"series": "dissociative adsorption, as the reaction changes (crystal: AlN; face: (11-20); cover of the other sites: none; at two bonded surface atoms (bare Al and bare N))", "what_changes": "the reaction", "here": "B(C₂H₅)₃(g) → B(C₂H₅)₂* + C₂H₅*"}, {"series": "dissociative adsorption, as the crystal changes (reaction: B(C₂H₅)₃(g) → B(C₂H₅)₂* + C₂H₅*; face: (11-20); cover of the other sites: none; site: two bonded surface atoms)", "what_changes": "the crystal", "here": "AlN, at two bonded surface atoms (bare Al and bare N)"}, {"series": "dissociative adsorption, as the face changes (reaction: B(C₂H₅)₃(g) → B(C₂H₅)₂* + C₂H₅*; crystal: AlN; cover of the other sites: none)", "what_changes": "the face", "here": "(11-20), at two bonded surface atoms (bare Al and bare N)"}], "method": {"slab": "The slab has 5 atomic layers, and was built at the bulk's r²SCAN+rVV10 lattice constants. Its lowest layer is held, as is the underside's ending of H. The top's reconstruction and cover were chosen, and weren't tested against others. For this record DFT relaxed all but the 32 held atoms of the slab's 96 (Al₄₀N₄₀H₁₆), in a periodic cell of 10.75 by 9.95 Å at 90° (1.07 nm²) that is 25 Å high. Any DFT that went into making the slab beforehand, as for its lattice constants, was done in our DFT code, another plane-wave PAW code.", "dft": "Plane-wave PAW DFT in VASP 6.6.1, with a cutoff of 500 eV, a 2×2 mesh of k-points shifted from Γ by 0.5 and 0.5 of a step, Gaussian smearing of 0.02 eV and a dipole correction. Each gas is one molecule in a box, at the same cutoff. The PAW datasets are VASP's Al, B_GW, C_GW_new, H_GW and N_GW_new, whose projectors are applied in real space on slabs. Structures were converged on r²SCAN+rVV10's own forces, to 0.03 eV/Å unless a doubt says otherwise, by our optimiser, in which a learned potential only chooses the next point. Each energy is then a single point from a fresh start, with its total moment held at a whole number. Where a closed shell on a slab had orbitals that polarise easily, or a narrow gap, a start with opposed moments was tried too, and a triplet if that won, if the gap was narrow or, in r²SCAN+rVV10, if one atom had filled and empty levels close together. A molecule with a small gap was tried at other total moments. Other methods began from r²SCAN+rVV10's moments, and on a slab kept an open shell's total. The lowest state is given, and that search can miss a lower one. The values in HSE06-D3(BJ), rev-vdW-DF2 and RPBE are such single points on r²SCAN+rVV10's structures, and not those methods' own minima or saddles. RPBE has no dispersion term, so can put a state that dispersion binds, as it does a large adsorbed molecule, far too high. Short launches in RPBE start each run, seed its spins, and print the charges of r²SCAN+rVV10's orbitals, which they then hold still. Their energies and forces, of which VASP can warn, aren't used.", "search": "Paths were searched with the potential PET-MAD (PET-MAD-S 1.6, learned from r²SCAN without spin), with D3(BJ) added. From 2 choices of reacting atoms it relaxed 112 poses with the bonds half made, tried to climb from 16 of them to saddles, and drove the bonds from 10 other starts, and found 17 paths, repeats included. The choices were of these sorts: B(C₂H₅)₂ goes to the Al atom and C₂H₅ to the N atom; B(C₂H₅)₂ goes to the N atom and C₂H₅ to the Al atom. 3 of the lowest paths were then tried in DFT. The record gives one that runs downhill from the gas if there is one, and otherwise the lowest, preferring those without side reactions. Each saddle has a negative curvature in DFT, and was followed down on both sides. A lower path, or another reaction altogether, may exist. Any barrier between the gas and the path's start wasn't searched for in DFT.", "zero_point_terms": "They are harmonic, from the vibrations of 20 atoms at and around the reacting bonds, with all the others held. Each is for r²SCAN+rVV10's own states, and needn't suit a method whose value is between others. None is given for a value whose free molecule isn't wholly among those atoms. DFT's are from central differences of 0.03 Å, which soften the turning of an X–H, so that a free H₂'s or HF's reads up to about 200i cm⁻¹. "}, "known_errors": ["This sort of step missed our check against measurements. Against 3 measured activation energies of hydrides' and HCl's sticking on Si(001) and Ge(001), with zero-point terms added and the lowest of our mechanisms for each, r²SCAN+rVV10 was off by 0.33 eV on average (98% of their mean size), and too low in each. On the same structures the error was 0.26 eV (77%) in HSE06-D3(BJ), 0.21 eV (62%) in rev-vdW-DF2, 0.19 eV (57%) in RPBE. An apparent activation energy of sticking is only a rough measure of the saddle's energy from the gas. These checks, and any counts of repeated searches, are from calculations in our DFT code, another code. On our DFT code's structures for 81 cases, VASP's barriers and energies differed from that code's by a mean 0.016 eV in r²SCAN+rVV10 (1.4% of their mean size), by 0.009 eV or less in HSE06-D3(BJ) and RPBE (under 1%), and by 0.031 eV in rev-vdW-DF2 (3%). In the 38 quickest of 64 cases that were repeated whole, r²SCAN+rVV10's values differed by a median 0.013 eV (1%). But three of those searches ended with another path or site, and had values up to fourfold, or 1.5 eV, apart.", "In 94 random steps of this kind, a second search with two to four times the tries found a path more than 0.1 eV lower, or one with no barrier, in 6, where barriers averaged 1.0 eV. Six slower ones hadn't ended, and neither search can find a mechanism that wasn't among its routes.", "In our DFT code, a finer k-mesh moved barriers and reaction energies by under 0.01 eV on average (under 1%), and by 0.17 eV at most.", "Energies are electronic ones, extrapolated to no smearing, with no zero-point, thermal or entropy terms and no spin–orbit coupling. They hold for this slab and coverage, and the slab's size wasn't varied for this case."], "reacting_bonds": {"site_and_mechanism": "B(C₂H₅)₂ goes to the N atom and C₂H₅ to the Al atom", "bonds_to_form": ["B97–N7", "C98–Al10"], "bonds_to_break": ["B97–C98"]}, "outcome": "One saddle was found on the path.", "values": [{"quantity": "barrier", "definition": "The energy of the saddle less that of the adsorbed complex. The path itself starts 0.28 eV above the latter, and no barrier between those two was calculated.", "eV": {"r²SCAN+rVV10": 0.51, "HSE06-D3(BJ)": 0.58, "rev-vdW-DF2": 0.46, "RPBE": 0.22}, "agreement": "The slab's 3 methods with dispersion span 0.12 eV, or 24% of r²SCAN+rVV10's value.", "zero_point_term_to_add_eV": {"r²SCAN+rVV10": -0.04}}, {"quantity": "saddle's energy from the gas", "definition": "The energy of the saddle less that of the reactants apart. It's negative where the saddle lies below the gas's level.", "eV": {"r²SCAN+rVV10": -1.71, "HSE06-D3(BJ)": -1.92, "rev-vdW-DF2": -1.55, "RPBE": -0.02}, "agreement": "The slab's 3 methods with dispersion agree on the sign, and span 0.37 eV, or 22% of r²SCAN+rVV10's value."}, {"quantity": "reverse barrier", "definition": "The energy of the saddle less that of the path's end.", "eV": {"r²SCAN+rVV10": 0.4, "HSE06-D3(BJ)": 0.43, "rev-vdW-DF2": 0.37, "RPBE": 0.37}, "agreement": "The slab's 3 methods with dispersion span 0.06 eV, or 15% of r²SCAN+rVV10's value.", "zero_point_term_to_add_eV": {"r²SCAN+rVV10": -0.01}}, {"quantity": "adsorption energy", "definition": "The energy of the adsorbed complex less that of the reactants apart. It's negative where the gas binds. In that state N7–B97 formed already, though none of the step's bonds has parted. Only places near the reacting sites were searched.", "eV": {"r²SCAN+rVV10": -2.22, "HSE06-D3(BJ)": -2.5, "rev-vdW-DF2": -2.01, "RPBE": -0.23}, "agreement": "The slab's 3 methods with dispersion agree on the sign, and span 0.49 eV, or 22% of r²SCAN+rVV10's value. RPBE, without dispersion, has the same sign as r²SCAN+rVV10."}, {"quantity": "reaction energy", "definition": "The energy of the path's end less that of the reactants apart. It's negative where the step releases energy. The product is the minimum in which this path ends, and may not be the lowest.", "eV": {"r²SCAN+rVV10": -2.11, "HSE06-D3(BJ)": -2.36, "rev-vdW-DF2": -1.92, "RPBE": -0.38}, "agreement": "The slab's 3 methods with dispersion agree on the sign, and span 0.44 eV, or 21% of r²SCAN+rVV10's value. RPBE, without dispersion, has the same sign as r²SCAN+rVV10."}, {"quantity": "reaction energy to the lowest product found", "definition": "The same equation's energy, to the lowest product of a separate search over sites and conformers, which a learned potential proposed and DFT relaxed. No path to that product was calculated. This case's series take this value. Its route or site, before it relaxed: B(C₂H₅)₂ goes to the N atom and C₂H₅ to the Al atom. In it N7 is bonded to B97, Al5, Al25 and Al10; Al10 is bonded to N12, N24, C98 and N7; B97 is bonded to N7, C105 and C112; C98 is bonded to H104, H103, C99 and Al10. It's also held by Al5–C106.", "eV": {"r²SCAN+rVV10": -2.45, "HSE06-D3(BJ)": -2.71, "rev-vdW-DF2": -2.25, "RPBE": -0.59}, "agreement": "The slab's 3 methods with dispersion agree on the sign, and span 0.46 eV, or 19% of r²SCAN+rVV10's value. RPBE, without dispersion, has the same sign as r²SCAN+rVV10."}], "rate_constants": {"about": "log₁₀ of rates in s⁻¹ over one saddle at one site, by harmonic transition-state theory. Each takes its method's energies, and r²SCAN+rVV10's quantum vibrations of the atoms that the zero-point terms cover, with those under 50 cm⁻¹ raised to that. The spread is that of the methods with dispersion. It isn't the whole error, since tunnelling, other paths, anharmonic motion and the other atoms' entropy are left out. None is given where a barrier is too low for the theory, or from a molecule that the method binds by under 3kT. They haven't been checked against measurements, and aren't rates of growth or etching.", "tables": [{"of": "From the adsorbed complex over the saddle. The molecule can desorb instead, so this doesn't rank gases by how readily they react.", "rates": [{"celsius": 1100, "log10_per_second": {"r²SCAN+rVV10": 11.3, "HSE06-D3(BJ)": 11.0, "rev-vdW-DF2": 11.4, "RPBE": null}, "spread_in_decades": 0.4}, {"celsius": 1350, "log10_per_second": {"r²SCAN+rVV10": 11.6, "HSE06-D3(BJ)": 11.3, "rev-vdW-DF2": 11.7, "RPBE": null}, "spread_in_decades": 0.4}, {"celsius": 1600, "log10_per_second": {"r²SCAN+rVV10": 11.8, "HSE06-D3(BJ)": 11.6, "rev-vdW-DF2": 11.9, "RPBE": null}, "spread_in_decades": 0.3}]}, {"of": "Backwards from the path's end over the saddle.", "rates": [{"celsius": 1100, "log10_per_second": {"r²SCAN+rVV10": 10.8, "HSE06-D3(BJ)": 10.7, "rev-vdW-DF2": 10.9, "RPBE": 10.9}, "spread_in_decades": 0.2}, {"celsius": 1350, "log10_per_second": {"r²SCAN+rVV10": 11.0, "HSE06-D3(BJ)": 10.9, "rev-vdW-DF2": 11.1, "RPBE": 11.1}, "spread_in_decades": 0.2}, {"celsius": 1600, "log10_per_second": {"r²SCAN+rVV10": 11.2, "HSE06-D3(BJ)": 11.1, "rev-vdW-DF2": 11.2, "RPBE": 11.3}, "spread_in_decades": 0.1}]}]}, "notes": ["HSE06-D3(BJ)'s exact exchange is on VASP's coarser grid (PRECFOCK = Fast). "], "states": {"about": "All of these are r²SCAN+rVV10's, unless a key names another method. An atom's number is its place in the cell, and a bonded neighbour is any atom within about 1.3 times the sum of the covalent radii, which at a saddle can be a mere contact. Energies count from the surface before the step, with any arriving gas far away. An imaginary wavenumber is from DFT's curvature along a direction that the optimiser's model gave, so its size is roughly a lower limit. A slab's gap and edges are those of the whole thin slab at its k-points, surface states and underside included, so they aren't the material's own. Those points omit Γ, so they can overstate even the slab's gap, and serve only to compare states. Where a molecule has no bound empty level, its LUMO is a state of its box. The dipole is the whole cell's, and is positive where its positive end is on top. Bader's charges are from VASP's smooth valence density, in basins that critic2 found, and in tests lay up to 0.23 e from those of our DFT code (about 6% of Si's, and 10% of H's). ", "in_order": [{"state": "the surface before the step", "is": "a minimum", "bonded_neighbours_Å": {"N7": "Al5 1.78, Al10 1.79, Al25 1.85", "Al10": "N12 1.78, N7 1.79, N24 1.85"}, "bader_charges_e": {"N7": -2.34, "Al10": 2.34}, "gap_eV": {"r²SCAN+rVV10": 4.03, "HSE06-D3(BJ)": 4.75}, "band_edges_from_the_vacuum_eV": {"r²SCAN+rVV10": {"highest_filled": -6.06, "lowest_empty": -2.03}, "HSE06-D3(BJ)": {"highest_filled": -6.55, "lowest_empty": -1.8}}, "dipole_e_Å": 0.78}, {"state": "the arriving gas", "is": "a molecule of BC₆H₁₅", "lengths_Å": {"B97–C98": 1.57}, "bonded_neighbours_Å": {"B97": "C112 1.57, C105 1.57, C98 1.57", "C98": "H103 1.10, H104 1.10, C99 1.54, B97 1.57"}, "bader_charges_e": {"B97": 2.0, "C98": -0.56}, "homo_lumo_gap_eV": {"r²SCAN+rVV10": 5.9, "HSE06-D3(BJ)": 6.75}}, {"state": "the adsorbed complex", "is": "a minimum off the path, the lowest that was found with the gas whole, which may lie at another site", "energy_eV": -2.22, "lengths_Å": {"B97–C98": 1.63, "B97–N7": 1.62, "C105–Al5": 2.15}, "bonded_neighbours_Å": {"Al5": "N4 1.80, N7 1.85, N19 1.86, H111 1.92, C105 2.15, B97 2.35", "N7": "B97 1.62, Al5 1.85, Al10 1.85, Al25 1.89", "B97": "N7 1.62, C98 1.63, C112 1.64, C105 1.81, Al5 2.35", "C98": "H104 1.09, H103 1.10, C99 1.55, B97 1.63", "C105": "H110 1.09, H111 1.13, C106 1.53, B97 1.81, Al5 2.15"}, "bader_charges_e": {"Al5": 2.4, "N7": -2.35, "B97": 1.98, "C98": -0.53, "C105": -0.7, "sum over the atoms from the gas": -0.18}, "gap_eV": {"r²SCAN+rVV10": 3.96, "HSE06-D3(BJ)": 4.74}, "dipole_e_Å": 1.06, "other_bonds_since_the_reactants": "Al5–C105, Al5–H111, Al9–C112, Al9–H118 and Al10–C99 formed"}, {"state": "the path's start", "is": "a minimum", "energy_eV": -1.94, "lengths_Å": {"B97–N7": 1.61, "C98–Al10": 2.31, "B97–C98": 1.73}, "other_bonds_since_the_reactants": "Al5–H111 and Al10–H104 formed"}, {"state": "the saddle", "is": "a saddle", "energy_eV": -1.71, "lengths_Å": {"B97–N7": 1.51, "C98–Al10": 2.05, "B97–C98": 2.27}, "angles_deg": {"C98–B97–N7": 100, "B97–C98–Al10": 67}, "imaginary_wavenumber_per_cm": 270, "bonded_neighbours_Å": {"N7": "B97 1.51, Al5 1.84, Al25 1.86, Al10 1.91", "Al10": "N12 1.81, N24 1.90, N7 1.91, C98 2.05", "B97": "N7 1.51, C105 1.62, C112 1.63", "C98": "H103 1.09, H104 1.12, C99 1.52, Al10 2.05"}, "bader_charges_e": {"N7": -2.4, "Al10": 2.4, "B97": 1.98, "C98": -0.66, "sum over the atoms from the gas": -0.09}, "gap_eV": {"r²SCAN+rVV10": 3.7, "HSE06-D3(BJ)": 4.47}, "dipole_e_Å": 1.0, "other_bonds_since_the_reactants": "Al5–H111 formed"}, {"state": "the path's end", "is": "a minimum", "energy_eV": -2.11, "lengths_Å": {"B97–N7": 1.43, "C98–Al10": 1.98, "B97–C98": 3.48}, "bonded_neighbours_Å": {"N7": "B97 1.43, Al5 1.86, Al25 1.91, Al10 2.02", "Al10": "N12 1.83, N24 1.94, N7 2.02, C98 1.98", "B97": "N7 1.43, C112 1.58, C105 1.63", "C98": "H103 1.10, H104 1.10, C99 1.53, Al10 1.98"}, "bader_charges_e": {"N7": -2.38, "Al10": 2.37, "B97": 2.06, "C98": -0.66, "sum over the atoms from the gas": -0.1}, "gap_eV": {"r²SCAN+rVV10": 3.39, "HSE06-D3(BJ)": 4.21}, "dipole_e_Å": 0.97, "other_bonds_since_the_reactants": "Al5–C105 and Al5–H111 formed"}]}, "structures": {"about": "Positions in Å of the reacting groups and the atoms that hold them, with the vacuum along +z. The slab is periodic in its plane, so two bonded atoms may be printed a cell apart. The minima and saddles are r²SCAN+rVV10's.", "the path's start": "Al5 4.62 2.53 13.36; N7 4.52 4.36 13.43; Al10 6.21 5.08 13.39; N12 6.28 6.86 13.45; N24 7.17 4.38 11.96; Al25 3.56 5.00 11.97; B97 4.49 4.58 15.02; C98 6.12 4.42 15.60; C99 6.51 5.36 16.74; H100 7.47 5.09 17.18; H101 6.59 6.39 16.38; H102 5.76 5.34 17.53; H103 6.19 3.38 15.93; H104 7.03 4.40 14.93; C105 3.61 3.32 15.63; C106 3.68 2.98 17.11; H107 3.09 2.09 17.36; H108 4.71 2.80 17.43; H109 3.30 3.81 17.71; H110 2.56 3.43 15.32; H111 3.89 2.33 15.14; C112 3.85 6.07 15.38; C113 2.97 6.28 16.61; H114 2.57 7.30 16.65; H115 2.12 5.60 16.61; H116 3.53 6.11 17.53; H117 4.68 6.80 15.46; H118 3.19 6.36 14.53", "the saddle": "Al5 4.63 2.51 13.33; N7 4.47 4.34 13.43; Al10 6.25 5.05 13.53; N12 6.27 6.86 13.45; N24 7.15 4.38 12.00; Al25 3.56 5.01 11.95; B97 4.38 4.54 14.92; C98 6.59 4.44 15.46; C99 6.78 5.40 16.63; H100 7.64 5.13 17.25; H101 6.93 6.43 16.27; H102 5.90 5.41 17.28; H103 6.43 3.41 15.78; H104 7.59 4.34 14.97; C105 3.82 3.23 15.69; C106 4.10 2.97 17.17; H107 3.61 2.06 17.52; H108 5.17 2.87 17.37; H109 3.73 3.80 17.78; H110 2.73 3.25 15.53; H111 4.11 2.25 15.21; C112 3.90 6.00 15.43; C113 2.98 6.14 16.64; H114 2.55 7.14 16.70; H115 2.14 5.43 16.59; H116 3.52 5.95 17.57; H117 4.77 6.66 15.59; H118 3.29 6.41 14.58", "the path's end": "Al5 4.64 2.46 13.35; N7 4.47 4.31 13.51; Al10 6.34 5.05 13.65; N12 6.23 6.86 13.46; N24 7.14 4.39 12.01; Al25 3.59 5.01 11.96; B97 3.76 4.16 14.75; C98 7.16 4.53 15.38; C99 6.72 5.31 16.62; H100 7.41 5.18 17.47; H101 6.65 6.38 16.42; H102 5.74 4.99 16.98; H103 7.12 3.45 15.56; H104 8.23 4.73 15.21; C105 3.56 2.68 15.41; C106 4.33 2.49 16.72; H107 4.07 1.55 17.20; H108 5.41 2.50 16.55; H109 4.10 3.30 17.42; H110 2.48 2.59 15.57; H111 3.72 1.72 14.84; C112 3.11 5.36 15.53; C113 1.83 5.09 16.32; H114 1.40 6.01 16.72; H115 1.04 4.61 15.71; H116 2.01 4.40 17.15; H117 3.89 5.73 16.22; H118 2.92 6.20 14.84"}, "run_times": ["relaxations with the learned potential PET-MAD and D3(BJ) (96 atoms): 29 s on 8 vCPUs (Intel Xeon).", "search for the step's paths with the learned potential PET-MAD and D3(BJ) (118 atoms): 2,931 s on 16 vCPUs (AMD EPYC).", "r²SCAN+rVV10 relaxation in VASP, with the learned potential PET-MAD choosing the steps, 7 runs (96 to 118 atoms): 306 to 533 s each on 32 vCPUs (AMD EPYC, Intel Xeon).", "r²SCAN+rVV10 single point in VASP, after a rough start in RPBE, 10 runs (96 to 118 atoms): 236 to 827 s each on 32 vCPUs (AMD EPYC, Intel Xeon).", "r²SCAN+rVV10 relaxation of a molecule in VASP, with the learned potential PET-MAD choosing the steps (22 atoms): 557 s on 8 vCPUs (AMD EPYC).", "r²SCAN+rVV10 single point of a molecule in VASP, after a rough start in RPBE (22 atoms): 169 s on 8 vCPUs (AMD EPYC).", "r²SCAN+rVV10 search for saddles and their ends in VASP, with the learned potential PET-MAD choosing the steps (118 atoms): 3,964 s on 32 vCPUs (Intel Xeon).", "rev-vdW-DF2 single point of a molecule in VASP, after a rough start in RPBE (22 atoms): 82 s on 8 vCPUs (AMD EPYC).", "RPBE single point of a molecule in VASP, after a rough start in RPBE (22 atoms): 58 s on 8 vCPUs (AMD EPYC).", "HSE06-D3(BJ) single point of a molecule in VASP, after a rough start in RPBE (22 atoms): 82 s on 8 vCPUs (AMD EPYC).", "rev-vdW-DF2 single point in VASP, after a rough start in RPBE, 5 runs (96 to 118 atoms): 220 to 290 s each on 16 vCPUs (AMD EPYC).", "RPBE single point in VASP, after a rough start in RPBE, 5 runs (96 to 118 atoms): 180 to 256 s each on 16 vCPUs (AMD EPYC, Intel Xeon).", "HSE06-D3(BJ) single point in VASP, after a rough start in RPBE, 5 runs (96 to 118 atoms): 859 to 1,728 s each on 32 vCPUs (AMD EPYC, Intel Xeon).", "r²SCAN+rVV10 force constants by finite differences in VASP, 4 runs (96 to 118 atoms): 7,634 to 10,543 s each on 32 vCPUs (AMD EPYC, Intel Xeon).", "r²SCAN+rVV10 force constants by finite differences in VASP (22 atoms): 5,444 s on 8 vCPUs (AMD EPYC).", "search for the lowest product with the learned potential PET-MAD and D3(BJ) (118 atoms): 723 s on 16 vCPUs (AMD EPYC)."]}